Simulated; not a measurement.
{"formula": "Cs2Pm2US6", "space_group": "C2/m", "property": "electric field gradients and quadrupole couplings", "method": {"name": "r²SCAN+rVV10", "program": "our DFT code", "known_error": "In our tests on 74 crystals, none a known magnet or with a U, 83 quadrupole couplings lay typically 10% from the measured ones, but small ones can be far off, and in four salts with nearly degenerate d orbitals Fe's Mössbauer splittings were mostly 1.6 to 3 times too large."}, "notes": ["The gradients are for atoms at rest. Vzz is the tensor's principal value of largest size. A coupling is the size of eQVzz/h, for the isotope's tabulated quadrupole moment Q (Stone, IAEA, INDC(NDS)-0833, 2021). A site's number counts its element's sites in the structure's order.", "Spin–orbit coupling is left out, which can move the gradients at and beside U. In our tests it moved some heavy elements' by next to nothing, and Bi's in Bi₂Se₃ by over half.", "The gradients are those of the magnetic state, whose order, uneven filling of the orbitals or slight distortion can give a site a gradient or an asymmetry that the structure's symmetry forbids. Where it makes a site's atoms differ, the largest is given. An NQR line leaves out the hyperfine field of that order, which would split it.", "Any hyperfine field from the 4f moments of Pm is left out.", "The remaining notes are on the crystal's structure and ground state.", "Pm is calculated as trivalent, with its 4f electrons held in the core, so their moment and levels are left out. Its PAW file is pslibrary's, regenerated with an added f projector that was set by agreement with VASP.", "A partly filled 5f shell has several states in r²SCAN, and a calculation can end in one that is up to 0.1 eV per atom above the lowest, with another gap and another ranking of the magnetic orders.", "The ground state's moments on uranium are the spins alone, without the orbital moments that spin–orbit coupling brings. The real moments on uranium, and their order, may be quite different, or they may vanish.", "r²SCAN puts the filled 5f levels of uranium too high and the empty ones too low, so the real gap may be much wider than r²SCAN's.", "The ground state's values with spin–orbit coupling are our DFT code's without it, plus the changes that VASP finds in r²SCAN, since our DFT code can't add it with our PAW files that hold 4f electrons in the core.", "r²SCAN+rVV10 can choose the wrong magnetic order, or give one to a crystal that really has none."], "caution": "Some of these results are doubtful; see the notes after them.", "values": {"sites": {"Cs": {"Vzz_1e21_V_per_m2": -12.0, "asymmetry": 0.11, "isotope": "133Cs", "quadrupole_coupling_size_MHz": 0.999, "highest_NQR_line_MHz": 0.214}, "Pm": {"Vzz_1e21_V_per_m2": null}, "U": {"Vzz_1e21_V_per_m2": null}, "S1": {"Vzz_1e21_V_per_m2": -0.72, "asymmetry": 0.22, "Vzz_axis": "along a", "isotope": "33S", "quadrupole_coupling_size_MHz": 1.21, "highest_NQR_line_MHz": 0.608}, "S2": {"Vzz_1e21_V_per_m2": 0.42, "asymmetry": 0.81, "isotope": "33S", "quadrupole_coupling_size_MHz": 0.706, "highest_NQR_line_MHz": 0.389}}}, "structure": {"cell": {"a": 7.146, "b": 12.276, "c": 8.501, "beta": 106.53}, "sites": [["Cs", "4g", 0, 0.17, 0], ["Pm", "4h", 0, 0.3346, 0.5], ["U", "2c", 0, 0, 0.5], ["S", "4i", 0.2603, 0, 0.3184], ["S", "8j", 0.2227, 0.1615, 0.6807]], "relaxed_in": "r²SCAN+rVV10", "starting_structure": "a calculated one from the Alexandria database"}, "ground_state": {"method": "r²SCAN+rVV10", "program": "our DFT code", "energy_above_hull_meV_per_atom": 13, "magnetic_order_without_4f_moments": "antiferromagnetic", "kind_of_order_is_decided_in_this_method": false}, "notes_on_the_results": {"notes": ["In 10²¹ V/m², Vzz comes out as +6.28 (asymmetry 0.09) at Pm. That isn't given as a value, since the 4f electrons are frozen as a round shell, which leaves out their own gradient.", "In 10²¹ V/m², Vzz comes out as +11.1 (asymmetry 0.06) at U. That isn't given as a value, since the f shell may be partly filled, and this calculation can't be relied on for which of its orbitals are filled.", "By Löwdin's projections, S1's p orbital along the axis of Vzz holds 1.58 electrons, and the two across it 1.57 each on average; S2's p orbital along the axis of Vzz holds 1.57 electrons, and the two across it 1.57 each on average. These counts move charge from anions to cations, so they compare only between sites with like neighbours, and to about 0.03 electron. In our tests an imbalance of under 0.2 electron followed the gradient poorly.", "Where the asymmetry is near 1, Vzz's sign and axis say little.", "The remaining notes are on the crystal's structure and ground state.", "The magnetic order is undecided, since the lowest states are too close to rank with confidence."]}, "run_times": {"this_property": ["Our DFT code, r²SCAN+rVV10 single point with electric field gradients (22 atoms, 64 k-points, spin-polarised): 2.5 min on 16 vCPUs (Intel Xeon).", "Our DFT code, r²SCAN+rVV10 single point (22 atoms, 64 k-points, spin-polarised): 3.5 min on 16 vCPUs (Intel Xeon).", "Together these used 96 vCPU-minutes."]}}